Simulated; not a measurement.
{"formula": "Mg6IrPt2", "space_group": "P-3m1", "property": "plasma frequency and Fermi velocity", "method": {"name": "r²SCAN", "program": "The DFT code and BoltzTraP2 26.3.1", "known_error": "In our tests on 28 metals, its plasma frequencies missed the measured ones by 13% in the median and were mostly too high, most of all in the magnets Fe and FeSn, at 1.7 and 2.6 times the measured."}, "notes": ["BoltzTraP2 interpolated the bands from 192 irreducible k-points. The sums over the Fermi surface are at 300 K, without spin–orbit coupling. The plasma frequency is Drude's, unscreened. All electrons are taken to have one mean free path λ, which isn't calculated. Correlations that make electrons heavier are left out."], "structure": {"cell": {"a": 4.534, "c": 8.483}, "sites": [["Mg", "2c", 0, 0, 0.299], ["Mg", "2d", "1/3", "2/3", 0.0856], ["Mg", "2d", "1/3", "2/3", 0.4336], ["Ir", "1a", 0, 0, 0], ["Pt", "2d", "1/3", "2/3", 0.7548]], "relaxed_in": "r²SCAN", "starting_structure": "a calculated one from the Alexandria database"}, "values": {"plasma_frequency_eV": 4.96, "rms_fermi_velocity_1e5_m_per_s": 6.97, "resistivity_times_mean_free_path_1e-16_ohm_m2": 15.3, "lowest_plasma_frequency_eV": 4.74, "highest_plasma_frequency_eV": 5.06, "resistivity_times_mean_free_path_along_best_axis_1e-16_ohm_m2": 15.0, "resistivity_times_mean_free_path_along_worst_axis_1e-16_ohm_m2": 15.9}, "ground_state": {"method": "r²SCAN", "program": "dft", "energy_above_hull_meV_per_atom": 82, "magnetic_order": "none"}, "notes_on_the_results": {"notes": ["The plasma frequency is 5.06 eV in the ab plane and 4.74 along c, with a root mean square of 4.96. On their own k-mesh, these sums have 0.32 states per eV and atom at the Fermi level.", "The resistivity times λ is 15.0 × 10⁻¹⁶ Ω m² in the ab plane and 15.9 along c, with a harmonic mean of 15.3."]}, "run_times": {"this_property": ["r²SCAN single point with band energies (9 atoms, 375 k-points, bands at 69 k-points): 15 s on 4 vCPUs (Intel Xeon).", "r²SCAN single point with band energies, 2 runs (9 atoms, 375 k-points): 8 s (bands at 192 k-points) and 13 s (bands at 320 k-points) on 16 vCPUs (AMD EPYC).", "BoltzTraP2, band interpolation and Boltzmann transport, 2 runs (9 atoms, 6 bands): 9 s (192 irreducible k-points) and 10 s (69 irreducible k-points) on 4 vCPUs (AMD EPYC).", "Together these used 7.9 vCPU-minutes."]}}